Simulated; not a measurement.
{"formula": "Pd(NO3)2", "space_group": "P2_1/c", "property": "surface energy and band edges", "of": {"face": "(1 0 0)", "termination": "half a plane of O, with O at 0.74 Å beneath it as cut"}, "method": {"name": "r²SCAN+rVV10 on a slab, with HSE06 for the band edges that are marked so", "program": "dft", "known_error": "In our tests on ten faces, ionisation energies were on average 0.4 eV off in HSE06 and 0.8 in r²SCAN, and up to 1.1 and 1.7 too low (MgO), and seven faces' affinities 0.3 and 0.4 eV off on average, and up to 0.9 and 1.2; the surface energy is untested."}, "notes": ["Layers, chains or molecules can stay where the learned potential left them, with forces under the limit, so the outer atoms' moves are unsure.", "The cut leaves half of one plane on each side, and a face that ends in a whole plane can have very different values.", "The cut breaks no bond between nearest neighbours.", "The slab is bare and stoichiometric. A learned potential (PET-OMat) chose its cut and starting positions, from which r²SCAN+rVV10 relaxed it, with its middle held. A reconstruction may have been missed.", "The remaining notes are on the crystal's structure and ground state.", "In our tests on compounds of Rh, Ir, Pd, Pt or Au with oxygen or a halogen, the gap in r²SCAN+rVV10 was typically 30 to 50% narrower than HSE06's, which may itself be too wide."], "structure": {"cell": {"a": 4.61, "b": 5.93, "c": 8.138, "beta": 108.53}, "sites": [["Pd", "2a", 0, 0, 0], ["N", "4e", 0.2939, 0.1848, 0.328], ["O", "4e", 0.031, 0.1935, 0.2099], ["O", "4e", 0.3315, 0.1919, 0.9614], ["O", "4e", 0.5015, 0.0684, 0.3171]], "relaxed_in": "r²SCAN+rVV10", "starting_structure": "a calculated one from the Materials Project", "slab": {"atoms": 90, "thickness_A": 21.9, "surface_cell": {"a": 5.93, "b": 8.14, "gamma": 90.0}}}, "values": {"surface_energy_J_per_m2": 0.2, "cleavage_energy_meV_per_A2": 24.9, "ionisation_energy_eV": 7.26, "electron_affinity_eV": 5.42, "ionisation_energy_hse06_eV": 8.32, "electron_affinity_hse06_eV": 4.78, "gap_at_face_eV": 1.84, "tensile_surface_stress_averaged_over_directions_N_per_m": 0.3, "outer_atoms_move_out_from_slab_middle_A": {"O": -0.05}}, "ground_state": {"method": "r²SCAN+rVV10", "program": "dft", "energy_above_hull_meV_per_atom": 0, "magnetic_order": "none"}, "run_times": {"this_property": ["The learned potential PET-OMat, first guess at the structure, which DFT may not use (18 atoms): 16 s on 4 vCPUs (AMD EPYC).", "The learned potential PET-OMat, screening and relaxations of candidate slabs, 3 runs (at most 128 atoms): from 2.9 min (1 face) to 8.6 min (13 faces) on 16 vCPUs (Intel Xeon), summing to 14 min.", "r²SCAN+rVV10 relaxation in a fixed cell, 6 runs (cell with vacuum): from 20 s (90 atoms, 6 k-points, 2 steps) to 76 s (90 atoms, 9 k-points, 7 steps) on 16 vCPUs (AMD EPYC), summing to 4.2 min.", "r²SCAN+rVV10 single point, 8 runs (cell with vacuum): from 15 s (54 atoms, 6 k-points) to 38 s (90 atoms, 12 k-points) on 16 vCPUs (AMD EPYC), summing to 3.4 min.", "r²SCAN+rVV10 single point, 4 runs: from 9 s (18 atoms, 72 k-points) to 22 s (36 atoms, 9 k-points, cell with vacuum) on 4 vCPUs (AMD EPYC), summing to 53 s.", "r²SCAN+rVV10 single point with band energies, 3 runs (cell with vacuum): from 58 s to 99 s (both of those: 90 atoms, 12 k-points, bands at 22 k-points) on 16 vCPUs (AMD EPYC), summing to 3.8 min.", "r²SCAN+rVV10 single point with band energies, 2 runs (18 atoms, bands at 1 k-point): 7 s (54 k-points) and 7 s (36 k-points) on 4 vCPUs (AMD EPYC).", "HSE06 single point with band energies (18 atoms, 54 k-points, bands at 1 k-point): 30 s on 16 vCPUs (AMD EPYC).", "HSE06 single point, 3 runs (cell with vacuum): from 4.8 min (36 atoms, 9 k-points) to 15 min (54 atoms, 6 k-points) on 16 vCPUs (AMD EPYC), summing to 32 min.", "Together these used 15 vCPU-hours.", "These runs were for 3 cuts of its faces together."]}}